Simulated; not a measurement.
{"formula": "GeSe", "space_group": "Pnma", "property": "a dopant's or impurity's charge states, levels and formation energy", "of": {"defect": "Hf on Ge's site"}, "series": ["Guests on Ge's site in GeSe (Pnma)", "Hf on Ge's site in different crystals"], "results": {"r²SCAN+rVV10": {"method": {"name": "r²SCAN+rVV10 supercell at one k-point, searched from several starting structures in PBEsol, corrected for its size, and set against HSE06's band edges, with the energies of the states that are stable or nearly so from a larger supercell of 96 atoms at four k-points", "program": "VASP 6.6.1 for the supercells and the alignment of the band edges, and our DFT code for the host's permittivities, gap in HSE06 and competing phases, with our own scripts for the search, the relaxations and the size correction", "known_error": "As it's run here, against 33 measured levels of 4d and 5d metals on a site (21 in Si or Ge), this method was 0.18 eV off on average, or 14% of the gap (35% at worst), and mostly too high, where guessing mid-gap is 26% off. Any that it didn't find in the gap (5) count as at its edge. That passed our mark. The tests of the method as it's run here weren't blind: the calculation, and our rules for which values count, were refined after results on those cases had been seen, though nothing was fitted to them. Formation energies were checked only for 8 interstitial 3d metals in Si, and were 0.43 eV (16%) from measured ones on average, and mostly too low.", "formation_energies": "They are VASP's, all raised by 0.01 eV, which is our DFT code's difference from it on single points at a charge of +2, each with its own elements. That is because VASP's PAW files here are lighter."}, "values": {"host_band_gap_in_HSE06_eV": 1.36, "stable_charges": [2, 1, 0], "further_charges_may_be_stable": true, "transition_levels": [{"charges": "+2/+1", "above_valence_band_eV": 0.77, "below_conduction_band_eV": 0.58}, {"charges": "+1/0", "above_valence_band_eV": null, "below_conduction_band_eV": null}], "formation_energy_with_fermi_level_at_valence_band_top_eV": {"+2": 1.35, "+1": 2.12, "0": null}, "growth_for_these_energies": {"favours_the_defect": "most", "chemical_potentials_from_elements_at_0_K_eV": {"Hf": -3.73, "Ge": 0.0}, "in_equilibrium_with": ["the phases into which the crystal would decompose, in its place", "solid GeSe₂ from the Materials Project", "solid HfSe₂ from the Materials Project"]}, "unpaired_electrons": {"+2": 0, "+1": 1}, "capture_of_a_carrier": {"check_of_the_relaxation_energy": {"method": "r²SCAN+rVV10 in VASP, on its own structures, corrected for each cell's size", "in_the_first_supercell_at_one_k_point_eV": 0.17, "in_96_atoms_with_four_k_points_eV": 0.2}, "charge_before": 1, "captures": "hole", "zero_phonon_line_eV": 0.77, "relaxation_energy_eV": 0.17, "mean_phonon_energy_meV": 24, "huang_rhys_factor": null, "classical_barrier_to_nonradiative_capture_eV": 0.53, "emission_peak_if_radiative_eV": 0.6, "emission_width_at_300_K_eV": 0.23}}, "bader_charges": {"method": "Bader's partition of r²SCAN+rVV10's density in our DFT code, on VASP's structures and spins, in units of e. They are usually much smaller than formal charges.", "by_the_cell's_charge": {"+2": {"guest": 2.0, "atom_that_it_replaces": 0.69, "nearest_neighbours": [{"element": "Ge", "count": 2, "mean_charge": 0.58, "in_the_perfect_crystal": 0.69}, {"element": "Se", "count": 7, "mean_charge": -0.74, "in_the_perfect_crystal": -0.69}]}, "+1": {"guest": 1.83, "atom_that_it_replaces": 0.69, "nearest_neighbours": [{"element": "Ge", "count": 2, "mean_charge": 0.54, "in_the_perfect_crystal": 0.69}, {"element": "Se", "count": 5, "mean_charge": -0.78, "in_the_perfect_crystal": -0.69}]}}}, "second_code": {"method": "Our DFT code repeated the stable states in r²SCAN+rVV10 as single points on VASP's structures and spins, with its own PAW files and its own energies of the elements. It then searched each for a lower electronic state, with the spin free and the atoms held. The structures, the band edges, any change in a larger supercell and any hydrogen-like estimate are taken from the first calculation, so those aren't checked.", "levels_above_valence_band": {"(+2/+1)": {"VASP_eV": 0.77, "dft_eV": 0.77, "difference_as_percent_of_the_gap": 0.1}}, "formation_energy_from_the_elements_in_mid_gap": {"VASP_eV": -1.04, "dft_eV": -1.02, "difference_as_percent": 1.3}, "search_by_charge": {"+2": "It found no state more than 0.05 eV lower.", "+1": "It found no state more than 0.05 eV lower."}}, "g0w0": {"method": "Our DFT code ran G₀W₀ from r²SCAN, without spin–orbit coupling, on the host's own cell, with a k-mesh of 4×3×2, and on the defect's closed shells, with the supercell's 48 sites and one k-point. A closed shell's quasiparticle gives the level with the atoms held, and our own code corrects that for the cell's size, taking its charge as a point. VASP's energy of the relaxation that follows is added where an electron leaves, and subtracted where one arrives. A level that takes several electrons at once is the mean of its steps. These levels weren't converged in the cell's size or checked against measurements, and a d or f level can depend strongly on the functional from which G₀W₀ starts.", "host's_gap_eV": 1.49, "levels": {"(+2/+1)": {"r²SCAN+rVV10's_level_as_percent_of_HSE06's_gap": 57, "G₀W₀'s_level_above_its_valence_band_eV": 0.86, "as_percent_of_its_gap": 58, "steps": [{"from_charge": 2, "to_charge": 1, "G₀W₀'s_level_with_the_atoms_held_eV": 1.28, "r²SCAN+rVV10's_relaxation_energy_eV": 0.38, "change_in_a_larger_supercell_eV": -0.04}]}}}}, "HSE06": {"method": {"name": "HSE06 supercell at one k-point, with the atoms relaxed from where r²SCAN+rVV10 left them after a search in PBEsol, and corrected for its size, with r²SCAN+rVV10's changes of energy in a larger supercell of 96 atoms at four k-points", "program": "Our DFT code, after the semilocal runs in VASP 6.6.1, with our own scripts for the search, the relaxations and the size correction", "known_error": "As it's run here, against 33 measured levels of 4d and 5d metals on a site (21 in Si or Ge), this method was 0.12 eV off on average, or 10% of the gap (32% at worst), and mostly too high, where guessing mid-gap is 26% off. Any that it didn't find in the gap (6) count as at its edge. That passed our mark. The tests of the method as it's run here weren't blind: the calculation, and our rules for which values count, were refined after results on those cases had been seen, though nothing was fitted to them."}, "values": {"host_band_gap_eV": 1.37, "stable_charges": [2, 1, 0], "further_charges_may_be_stable": true, "transition_levels": [{"charges": "+2/+1", "above_valence_band_eV": 0.84, "below_conduction_band_eV": 0.52}, {"charges": "+1/0", "above_valence_band_eV": 1.18, "below_conduction_band_eV": 0.18, "doubt": "One of its states may have a widely spread carrier, so it is less sure"}], "capture_of_a_carrier": {"check_of_the_relaxation_energy": {"method": "r²SCAN+rVV10 in VASP, on its own structures, corrected for each cell's size", "in_the_first_supercell_at_one_k_point_eV": 0.17, "in_96_atoms_with_four_k_points_eV": 0.2}, "charge_before": 1, "captures": "hole", "zero_phonon_line_eV": 0.84, "relaxation_energy_eV": 0.17, "mean_phonon_energy_meV": 22, "huang_rhys_factor": null, "classical_barrier_to_nonradiative_capture_eV": 0.64, "emission_peak_if_radiative_eV": 0.67, "emission_width_at_300_K_eV": 0.23}}}, "DD-RSH-CAM": {"method": {"name": "DD-RSH-CAM supercell at one k-point, with the atoms relaxed from where r²SCAN+rVV10 left them after a search in PBEsol, and corrected for its size, with r²SCAN+rVV10's changes of energy in a larger supercell of 96 atoms at four k-points", "program": "Our DFT code, after the semilocal runs in VASP 6.6.1, with our own scripts for the search, the relaxations and the size correction", "known_error": "As it's run here, against 31 measured levels of 4d and 5d metals on a site (21 in Si or Ge), this method was 0.17 eV off on average, or 13% of the gap (32% at worst), and mostly too high, where guessing mid-gap is 25% off. Any that it didn't find in the gap (6) count as at its edge. That passed our mark. It gave no value for 2 more. The tests of the method as it's run here weren't blind: the calculation, and our rules for which values count, were refined after results on those cases had been seen, though nothing was fitted to them."}, "values": {"host_band_gap_eV": 1.31, "stable_charges": [2, 1, 0], "further_charges_may_be_stable": true, "transition_levels": [{"charges": "+2/+1", "above_valence_band_eV": 0.83, "below_conduction_band_eV": 0.47}, {"charges": "+1/0", "above_valence_band_eV": 1.12, "below_conduction_band_eV": 0.19, "doubt": "One of its states may have a widely spread carrier, so it is less sure"}], "capture_of_a_carrier": {"check_of_the_relaxation_energy": {"method": "r²SCAN+rVV10 in VASP, on its own structures, corrected for each cell's size", "in_the_first_supercell_at_one_k_point_eV": 0.17, "in_96_atoms_with_four_k_points_eV": 0.2}, "charge_before": 1, "captures": "hole", "zero_phonon_line_eV": 0.83, "relaxation_energy_eV": 0.18, "mean_phonon_energy_meV": 20, "huang_rhys_factor": null, "classical_barrier_to_nonradiative_capture_eV": 0.59, "emission_peak_if_radiative_eV": 0.65, "emission_width_at_300_K_eV": 0.23}}}}, "formation_energy_from_the_elements_in_mid_gap": {"about": "The guest comes from its element at 0 K, and any atom that it replaces returns to its own, so no compound limits their chemical potentials. The Fermi level is in the middle of HSE06's gap, and each method has its own lowest charge there. The elements have r²SCAN's structures and magnetic orders in each method, but for weak moments and moves worth under 0.05 eV, and any change that r²SCAN found in a larger supercell is added in each. Unless it's noted otherwise, the r²SCAN and rev-vdW-DF2 values are VASP's, shifted by our DFT code's difference from it on single points in r²SCAN. The HSE06 value comes from the same code and supercells as its levels, with no dispersion forces. The rev-vdW-DF2 value comes from single points in VASP on r²SCAN's structures and spins, at each charge within 0.5 eV of the lowest in r²SCAN. HSE06's and rev-vdW-DF2's formation energies haven't been checked against measurements. HSE06's value rests on elemental Hf, and a hybrid is poorly suited to a metal with partly filled d bands.", "r²SCAN+rVV10": {"program": "VASP, shifted towards our DFT code", "charge": 2, "energy_eV": -1.02}, "HSE06": {"program": "our DFT code", "charge": 2, "energy_eV": -1.19, "by_charge_with_fermi_level_at_valence_band_top_eV": {"+2": -2.56, "+1": -1.72, "0": -0.53}}, "rev-vdW-DF2": {"program": "VASP, shifted towards our DFT code", "charge": 2, "energy_eV": -0.83}, "agreement": {"on_the_sign": "they agree", "spread_eV": 0.36, "spread_as_percent_of_the_mean_size": 36}}, "explaining_quantities": {"about": "These are for the first supercell, and the charges that came out stable, except those whose energy is only an estimate. Each functional relaxes from the last one's structure, and stops once it's predicted to gain under 8 meV more (16 in r²SCAN, after its first step), so distances may be a few hundredths of an Å off its own minimum, or still the last one's. One k-point can split bonds that should be equal, by as much as 6% for a soft centre in a narrow gap, and so a splitting of that size doesn't show a real distortion. A guest's move off its site may be false too. Orbitals are Kohn–Sham ones at the supercell's one k-point, which misses the band edges, and count from that functional's own valence-band top with no correction for the cell's charge, so they aren't transition levels. The nearest atoms needn't all be bonded.", "host_band_edges_on_r²SCAN+rVV10's_structure_with_the_mean_potentials_aligned": {"r²SCAN+rVV10": {"valence_band_top_eV": 0.0, "conduction_band_bottom_eV": 1.02}, "HSE06": {"valence_band_top_eV": -0.15, "conduction_band_bottom_eV": 1.21}}, "host_static_permittivity_in_r²SCAN_principal_values": [16.9, 17.6, 22.3], "r²SCAN+rVV10": {"moments_and_shares": "within VASP's atomic spheres", "nearest_atoms_of_the_replaced_atom_Å": {"Se": [2.54, 2.55, 2.56]}, "by_charge": {"+2": {"nearest_atoms_Å": {"Se": [2.74, 2.98, 3.0, 3.11], "Ge": [2.95, 2.97]}, "guest_off_its_site_Å": 0.7, "largest_move_of_a_host_atom_Å": 0.4, "the_cell's_moment_μB": 0, "highest_filled_orbital": {"eV": -0.23, "percent_on_the_guest": 2}, "lowest_empty_orbital": {"eV": 1.23, "percent_on_the_guest": 32}}, "+1": {"nearest_atoms_Å": {"Se": [2.74, 2.95, 3.14, 3.26], "Ge": [2.96, 2.96]}, "guest_off_its_site_Å": 0.51, "largest_move_of_a_host_atom_Å": 0.4, "the_cell's_moment_μB": 1, "moment_on_the_guest_μB": 0.39, "highest_filled_orbital": {"eV": 0.73, "percent_on_the_guest": 50}, "lowest_empty_orbital": {"eV": 1.24, "percent_on_the_guest": 21}}}}, "HSE06": {"moments_and_shares": "Hirshfeld's and Voronoi's, in our DFT code", "nearest_atoms_of_the_replaced_atom_Å": {"Se": [2.53, 2.55, 2.56]}, "by_charge": {"+2": {"nearest_atoms_Å": {"Se": [2.99, 2.99, 3.09, 3.19], "Ge": [2.96, 2.98]}, "guest_off_its_site_Å": 0.69, "largest_move_of_a_host_atom_Å": 0.39, "the_cell's_moment_μB": 0, "highest_filled_orbital": {"eV": -0.22, "percent_on_the_guest": 1}, "lowest_empty_orbital": {"eV": 1.61, "percent_on_the_guest": 17}}, "+1": {"nearest_atoms_Å": {"Se": [2.69, 2.74, 2.96, 3.14, 3.25], "Ge": [2.98, 2.98]}, "guest_off_its_site_Å": 0.5, "largest_move_of_a_host_atom_Å": 0.35, "the_cell's_moment_μB": 1, "moment_on_the_guest_μB": 0.52, "highest_filled_orbital": {"eV": 0.77, "percent_on_the_guest": 41}, "lowest_empty_orbital": {"eV": 1.63, "percent_on_the_guest": 11}}, "0": {"nearest_atoms_Å": {"Se": [2.75, 2.93, 3.18], "Ge": [2.81, 2.86]}, "guest_off_its_site_Å": 0.5, "largest_move_of_a_host_atom_Å": 0.46, "the_cell's_moment_μB": 0, "highest_filled_orbital": {"eV": 0.83, "percent_on_the_guest": 21}, "lowest_empty_orbital": {"eV": 1.62, "percent_on_the_guest": 16}}}}, "DD-RSH-CAM": {"moments_and_shares": "Hirshfeld's and Voronoi's, in our DFT code", "nearest_atoms_of_the_replaced_atom_Å": {"Se": [2.54, 2.56, 2.56]}, "by_charge": {"+2": {"nearest_atoms_Å": {"Se": [2.75, 2.98, 3.0, 3.11, 3.16], "Ge": [2.97, 2.99]}, "guest_off_its_site_Å": 0.68, "largest_move_of_a_host_atom_Å": 0.4, "the_cell's_moment_μB": 0, "highest_filled_orbital": {"eV": -0.21, "percent_on_the_guest": 2}, "lowest_empty_orbital": {"eV": 1.58, "percent_on_the_guest": 16}}, "+1": {"nearest_atoms_Å": {"Se": [2.69, 2.74, 2.97, 3.13, 3.24], "Ge": [2.98, 2.98]}, "guest_off_its_site_Å": 0.49, "largest_move_of_a_host_atom_Å": 0.37, "the_cell's_moment_μB": 1, "moment_on_the_guest_μB": 0.48, "highest_filled_orbital": {"eV": 0.76, "percent_on_the_guest": 38}, "lowest_empty_orbital": {"eV": 1.56, "percent_on_the_guest": 11}}, "0": {"nearest_atoms_Å": {"Se": [2.75, 2.94], "Ge": [2.84, 2.88]}, "guest_off_its_site_Å": 0.48, "largest_move_of_a_host_atom_Å": 0.47, "the_cell's_moment_μB": 0, "highest_filled_orbital": {"eV": 0.81, "percent_on_the_guest": 21}, "lowest_empty_orbital": {"eV": 1.58, "percent_on_the_guest": 14}}}}}, "structure": {"host": {"relaxed_in": "r²SCAN+rVV10", "relaxed_by": "our DFT code", "cell": {"a": 10.967, "b": 3.797, "c": 4.549}, "sites": [["Ge", "4c", 0.1245, 0.25, 0.1161], ["Se", "4c", 0.3517, 0.25, 0.9891]], "starting_structure": "a measured one from the Crystallography Open Database"}, "defect_in_r²SCAN+rVV10": {"supercell_vectors_Å": [[0.0, -3.797, -9.098], [0.0, -11.391, 0.0], [-10.967, 0.0, -4.549]], "the_16_nearest_atoms_from_the_guest_by_charge_Å": {"+2": [["Se", 0.71, -1.83, 1.87], ["Se", 0.71, 1.9, 1.8], ["Se", 2.73, 0.06, -0.17], ["Ge", -2.14, 1.94, -0.6], ["Ge", -2.1, -2.01, -0.58], ["Se", -2.19, -0.02, 2.02], ["Se", 0.86, -1.75, -2.28], ["Se", 0.85, 1.89, -2.33], ["Se", -2.24, -0.04, -2.22], ["Ge", 0.61, -3.84, 0.3], ["Ge", 0.64, 3.93, 0.26], ["Ge", 0.53, 0.06, -4.09], ["Ge", 3.38, -1.77, -1.77], ["Ge", 3.38, 1.92, -1.79], ["Ge", 3.17, -1.75, 2.69], ["Ge", -1.76, 1.94, 3.69]], "+1": [["Se", 0.68, 1.95, 1.65], ["Se", 0.65, -1.9, 1.74], ["Se", 2.72, 0.04, -0.39], ["Se", -2.28, -0.01, 1.86], ["Ge", -2.2, 1.71, -1.0], ["Ge", -2.17, -1.76, -0.99], ["Se", 0.73, -1.73, -2.51], ["Se", 0.72, 1.88, -2.57], ["Se", -2.67, -0.04, -2.76], ["Ge", 0.5, -3.83, 0.12], ["Ge", 0.55, 3.91, 0.07], ["Ge", 3.27, -1.78, -2.05], ["Ge", 3.26, 1.92, -2.06], ["Ge", 0.42, 0.06, -4.33], ["Ge", 3.13, 1.91, 2.43], ["Ge", 3.11, -1.78, 2.55]]}}}, "notes": {"on all the methods": ["Charges from +2 to 0 were calculated, in a supercell of 48 atoms whose images lie 9.9 Å apart. There, at one mean-value k-point, away from Γ, VASP relaxed 36 defect structures with PBEsol, and then, with r²SCAN+rVV10, the best at each charge that the defect held. A relaxation stops, often at its first step in the second functional, once it is predicted to gain under 4 meV more in the first or 8 meV in the second (16 after its first step), and that gain is counted. One that runs out of steps may have up to 50 meV left. The size correction (after Kumagai and Oba) uses a static permittivity of 17 to 22 by axis. Of the structures in PBEsol, 20 began from random distortions, at charges of +2, +1 and 0. Where PBEsol left other forms near the best there, the lowest few were relaxed in r²SCAN+rVV10 too. Last, two in PBEsol began from the best structure of a nearby charge. That stage, with its finds carried to nearby charges, lowered the first supercell's own state by 0.45 eV at +1. Since the first supercell's size can decide between close structures, one more of them, at a charge of 0, was relaxed in r²SCAN+rVV10 in a larger one too. No clearly lower state came of that.", "Only the nearest neighbours are listed, so longer bonds may be left out.", "Every value leaves out spin–orbit coupling, which in r²SCAN+rVV10 narrows the host's gap by 0.02 eV (2%). It is strong in the 5d shell of Hf, so any level or spin that involves that shell is less sure.", "The host was relaxed with its symmetry kept. On a coarser k-mesh that both codes took, VASP's gap with the supercell's PAW files differs from our DFT code's in HSE06 by −0.004 eV (−0.3%), and in DD-RSH-CAM by +0.037 eV (+2.8%).", "DD-RSH-CAM's share of exact exchange comes from the electronic permittivity in r²SCAN, and wasn't made self-consistent. Fitted to the screening in the random-phase approximation on r²SCAN's bands, its inverse range is 1.23 Å⁻¹.", "The search can still miss a lower structure. In 91 settled defects of a random sample, twelve further random starting structures at each charge that they held lowered the least energy at some Fermi level by over 0.1 eV in 11, in r²SCAN's first supercell. The median of those falls was 0.4 eV (17% of the gap), and the largest 1.9 eV. Counting unstable charges too, 27 of 424 states fell by over 0.1 eV. This record's values include no such further random structures.", "At a charge of +1, the stage with random starts replaced the search's earlier state, for a gain of under 0.5 eV. That earlier state didn't go on to any larger supercell or hybrid, where it could be the lower. ", "To scale any error here, 0.1 eV is 7.4% of this crystal's gap in HSE06. The tests and other runs of ours that the methods' notes cite mostly used earlier builds of the programs."], "on r²SCAN+rVV10": ["Aligned by the mean electrostatic potential, HSE06's valence-band top lies 0.15 eV below r²SCAN+rVV10's, and its conduction-band bottom 0.19 eV above r²SCAN+rVV10's, whose gap is 1.02 eV with the supercell's settings. Unless it is said below, a deep level stays put while those edges move, so its depth changes by that edge's shift.", "With r²SCAN+rVV10, VASP also relaxed the states that are stable or nearly so in a larger supercell, of 96 atoms whose images lie 14.2 Å apart, and corrected them likewise. That changed their energies by +0.23 eV at +2, +0.19 eV at +1 and +0.14 eV at 0. In that cell they and the perfect crystal were last relaxed with four k-points in place of one, which by itself changed their energies by up to 0.03 eV, except that a state with a trapped or a widely spread carrier kept one, and takes that change from a state without it. The results include those changes, while the structures and the relaxation that follows a capture are the first cell's. Any other charge takes the change of the nearest one that was repeated. Counting from the valence-band top, the first cell alone gave (+2/+1) at 0.82 eV; (+1/0) not settled. A still larger cell might move the formation energy by up to as much again, either way.", "The level (+1/0) isn't given: a further electron may well be held like the one before it, but this method can't show how deeply. It isn't known whether the defect can turn negative.", "These energies put the crystal 12 meV per atom above its competing phases of other formulas, which is within the functional's error, so it is taken as level with them, which narrows the chemical potentials' range or fixes them.", "At a charge of +1 the defect can capture a hole from the valence-band top, which frees 0.77 eV. The atoms then move, by 8.2 amu^½ Å in mass-weighted distance, and give 0.17 eV to phonons, so the emission peaks at 0.60 eV. Of that relaxation, 0.08 eV is the correction for the cell's size, mostly for the ions' polarisation beyond it. The motion and its forces are only those within the cell. By the forces that set off that motion, the phonons' mean energy is 24 meV. That makes the band 0.15 eV wide at half its height in the cold, and 0.23 eV at 300 K. The two states' parabolas cross 0.53 eV up, which is the classical barrier to capture without light. Any error in HSE06's gap passes into these energies. Stiff modes rule the phonons' mean energy, and far softer ones the atoms' motion, so that Huang–Rhys factor can't be trusted. This isn't the light of a transition within Hf's own d or f shells, which wasn't calculated. In our tests of an earlier version of this method in GaN, emission peaks were 0.15 to 0.9 eV too low, or 4 to 26% of its gap.", "Where Hf has a partly filled d or f shell, its levels are less sure, since r²SCAN misplaces such a shell.", "These further numbers aren't settled. By r²SCAN+rVV10's own states, at +2, +1 and 0, (+1/0) lies 0.09 eV inside the conduction band. A carrier in a wide orbital is counted from its band edge there, and moves with it from r²SCAN to HSE06. The energy of so spread an electron depends on the cell. At its one k-point, the perfect crystal's lowest empty level lies 0.36 eV above the conduction-band bottom.", "These numbers aren't settled, and are only for information. With the Fermi level at the valence-band top, the formation energy came out at 3.47 eV or less at a charge of 0. A bound isn't a run's energy, but that of the next charge with a weakly bound carrier added.", "The chemical potentials rest on energies at 0 K in r²SCAN+rVV10, by our DFT code, of the elements, the host and any competing phases, each relaxed within its symmetry and searched for lower magnetic states in small cells. Those phases were picked from lists of known and predicted crystals by earlier calculations and learned potentials' estimates, so one may have been missed. Unmeasured cells that seem to be only the host with a little of the guest weren't counted."], "on HSE06": ["Our DFT code then relaxed the perfect cell and three of the defect's structures in HSE06, on the same lattice but without dispersion forces. The perfect cell's atoms moved by up to 0.01 Å, which gained 0.01 eV, and the defect's structures were given the same moves beforehand. The valence-band top and the gap of 1.37 eV are HSE06's by our DFT code for the crystal's own cell, whose atoms were relaxed likewise, but on a k-mesh and with its symmetry kept. That widened the gap by 0.01 eV.", "A carrier that is widely spread in r²SCAN isn't shown to be localised in the hybrid. Such an electron's level is less sure, and for interstitial 3d metals in Si has come out too shallow.", "At each structure's end our DFT code searched for a lower electronic state, with the net spin free. The atoms were held in that search, so it can miss a state that is lower only once they have moved. For the states that count it found none more than 0.03 eV lower.", "With r²SCAN+rVV10, VASP also relaxed the states that are stable or nearly so in a larger supercell, of 96 atoms whose images lie 14.2 Å apart, and corrected them likewise. That changed their energies by +0.23 eV at +2, +0.19 eV at +1 and +0.14 eV at 0. In that cell they and the perfect crystal were last relaxed with four k-points in place of one, which by itself changed their energies by up to 0.03 eV, except that a state with a trapped or a widely spread carrier kept one, and takes that change from a state without it. HSE06 wasn't run in that cell, and its energies at those charges are given the same changes. Any other charge takes the change of the nearest one that was repeated.", "As the Fermi level rises through the gap, the defect's charge goes from +2 to +1, then 0. (+2/+1) lies 0.84 eV above the valence-band top and 0.52 eV below the conduction-band bottom. (+1/0) lies 1.18 eV above the valence-band top and 0.18 eV below the conduction-band bottom. No negative state was found to be stable in the gap.", "Counting from the valence-band top, the study from r²SCAN+rVV10's energies, in HSE06's gap of 1.36 eV on r²SCAN's structure, has (+2/+1) at 0.77 eV; (+1/0) not settled.", "The defect's own relaxation in HSE06 gained 0.03 eV at +2, 0.03 eV at +1 and 0.04 eV at 0.", "At a charge of +1 the defect can capture a hole from the valence-band top, which frees 0.84 eV. The atoms then move, by 8.1 amu^½ Å in mass-weighted distance, and give 0.17 eV to phonons, so the emission peaks at 0.67 eV. Of that relaxation, 0.08 eV is the correction for the cell's size, mostly for the ions' polarisation beyond it. The motion and its forces are only those within the cell. By the forces that set off that motion, the phonons' mean energy is 22 meV. That makes the band 0.14 eV wide at half its height in the cold, and 0.23 eV at 300 K. The two states' parabolas cross 0.64 eV up, which is the classical barrier to capture without light. Any error in HSE06's gap passes into these energies. Stiff modes rule the phonons' mean energy, and far softer ones the atoms' motion, so that Huang–Rhys factor can't be trusted. This isn't the light of a transition within Hf's own d or f shells, which wasn't calculated. This hybrid's light, as it's calculated here, wasn't checked against measurement.", "Where Hf has a partly filled d or f shell, its levels are less sure, since its starting structures and spins come from semilocal functionals, and a hybrid too can misplace such a shell. No run was made at a negative charge, since the search stops where PBEsol shows no level of the defect's own for more electrons, so such a state isn't ruled out."], "on DD-RSH-CAM": ["Our DFT code then relaxed the perfect cell and three of the defect's structures in DD-RSH-CAM, on the same lattice but without dispersion forces. The perfect cell's atoms moved by up to 0.01 Å, which gained 0.00 eV, and the defect's structures were given the same moves beforehand. The valence-band top and the gap of 1.31 eV are DD-RSH-CAM's by our DFT code for the crystal's own cell, whose atoms were relaxed likewise, but on a k-mesh and with its symmetry kept. That hardly changed the gap. DD-RSH-CAM's share of exact exchange falls from 100% at short range to 8% at long range, which is the inverse of the crystal's electronic permittivity, and is half way between at 0.4 Å.", "A carrier that is widely spread in r²SCAN isn't shown to be localised in the hybrid. Such an electron's level is less sure, and for interstitial 3d metals in Si has come out too shallow.", "At each structure's end our DFT code searched for a lower electronic state, with the net spin free. The atoms were held in that search, so it can miss a state that is lower only once they have moved. For the states that count it found none more than 0.03 eV lower.", "With r²SCAN+rVV10, VASP also relaxed the states that are stable or nearly so in a larger supercell, of 96 atoms whose images lie 14.2 Å apart, and corrected them likewise. That changed their energies by +0.23 eV at +2, +0.19 eV at +1 and +0.14 eV at 0. In that cell they and the perfect crystal were last relaxed with four k-points in place of one, which by itself changed their energies by up to 0.03 eV, except that a state with a trapped or a widely spread carrier kept one, and takes that change from a state without it. DD-RSH-CAM wasn't run in that cell, and its energies at those charges are given the same changes. Any other charge takes the change of the nearest one that was repeated.", "As the Fermi level rises through the gap, the defect's charge goes from +2 to +1, then 0. (+2/+1) lies 0.83 eV above the valence-band top and 0.47 eV below the conduction-band bottom. (+1/0) lies 1.12 eV above the valence-band top and 0.19 eV below the conduction-band bottom. No negative state was found to be stable in the gap.", "Counting from the valence-band top, the study from r²SCAN+rVV10's energies, in HSE06's gap of 1.4 eV, has (+2/+1) at 0.77 eV; (+1/0) not settled. That puts (+2/+1) 0.58 eV below HSE06's conduction-band bottom.", "The defect's own relaxation in DD-RSH-CAM gained 0.02 eV at +2, 0.03 eV at +1 and 0.03 eV at 0.", "At a charge of +1 the defect can capture a hole from the valence-band top, which frees 0.83 eV. The atoms then move, by 8.3 amu^½ Å in mass-weighted distance, and give 0.18 eV to phonons, so the emission peaks at 0.65 eV. Of that relaxation, 0.08 eV is the correction for the cell's size, mostly for the ions' polarisation beyond it. The motion and its forces are only those within the cell. By the forces that set off that motion, the phonons' mean energy is 20 meV. That makes the band 0.14 eV wide at half its height in the cold, and 0.23 eV at 300 K. The two states' parabolas cross 0.59 eV up, which is the classical barrier to capture without light. Any error in DD-RSH-CAM's gap passes into these energies. Stiff modes rule the phonons' mean energy, and far softer ones the atoms' motion, so that Huang–Rhys factor can't be trusted. This isn't the light of a transition within Hf's own d or f shells, which wasn't calculated. This hybrid's light, as it's calculated here, wasn't checked against measurement.", "Where Hf has a partly filled d or f shell, its levels are less sure, since its starting structures and spins come from semilocal functionals, and a hybrid too can misplace such a shell. No run was made at a negative charge, since the search stops where PBEsol shows no level of the defect's own for more electrons, so such a state isn't ruled out."]}, "run_times": ["HSE06 single point, with a search for lower states, in our DFT code, 2 runs (48 atoms): 64 to 141 s each on 8 vCPUs (AMD EPYC).", "HSE06 relaxation, with a search for lower states, in our DFT code, 4 runs (48 atoms): 84 to 1,392 s each on 8 vCPUs (AMD EPYC, Intel Xeon).", "HSE06 band edges of the host in our DFT code (8 atoms): 8 s on 16 vCPUs (AMD EPYC).", "HSE06 relaxation of the host's own cell in our DFT code (8 atoms): 38 s on 8 vCPUs (Intel Xeon).", "HSE06 band edges of the host in our DFT code (8 atoms): 20 s on 8 vCPUs (AMD EPYC).", "DD-RSH-CAM single point, with a search for lower states, in our DFT code, 2 runs (48 atoms): 100 to 209 s each on 8 vCPUs (AMD EPYC).", "DD-RSH-CAM relaxation, with a search for lower states, in our DFT code, 4 runs (48 atoms): 121 to 826 s each on 8 vCPUs (AMD EPYC, Intel Xeon).", "DD-RSH-CAM band edges of the host in our DFT code (8 atoms): 10 s on 16 vCPUs (AMD EPYC).", "DD-RSH-CAM relaxation of the host's own cell in our DFT code (8 atoms): 96 s on 8 vCPUs (Intel Xeon).", "DD-RSH-CAM band edges of the host in our DFT code (8 atoms): 53 s on 8 vCPUs (Intel Xeon).", "HSE06 single point of a reference in our DFT code, 2 runs (2 atoms): 16 to 21 s each on 8 vCPUs (AMD EPYC).", "r²SCAN+rVV10 single point, with a search for lower states, in our DFT code, 3 runs (48 atoms): 36 to 132 s each on 8 vCPUs (AMD EPYC, Intel Xeon).", "r²SCAN+rVV10 single point of a reference in our DFT code, 2 runs (2 atoms): 3 to 7 s each on 8 vCPUs (AMD EPYC).", "G₀W₀ of the host in our DFT code (8 atoms): 31 s on 16 vCPUs (Intel Xeon).", "G₀W₀ of a doped supercell in our DFT code (48 atoms): 58 s on 16 vCPUs (Intel Xeon)."]}